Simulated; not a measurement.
{"formula": "BiAuOS", "space_group": "P2_1", "property": "spin–orbit splittings at the band edges", "method": {"name": "r²SCAN with spin–orbit coupling", "program": "dft", "known_error": "In our tests on 11 semiconductors with no atom heavier than tellurium, r²SCAN's split-off energies were typically 5% under the measured ones (in Carrier and Wei, arXiv:cond-mat/0403409), while its gaps are usually too narrow, and its spin splittings have had only one test against measurement (Sakano et al., arXiv:1205.3005)."}, "notes": ["The bands, and so the gap, were made self-consistent with spin–orbit coupling, with no atom moved.", "Coordinates of k are in the reciprocal axes of the conventional cell.", "The remaining notes are on the crystal's structure and ground state.", "Without spin–orbit coupling, the gap in r²SCAN of a compound of Pb, Bi or Po can be far wider than the real one, as it is in PbTe and Bi₂Te₃.", "With spin–orbit coupling a gap in r²SCAN is usually too narrow, so it needn't be nearer the real one than the gap without."], "structure": {"cell": {"a": 5.721, "b": 5.684, "c": 10.705, "beta": 98.58}, "sites": [["Bi", "2a", -0.0035, 0, 0.1239], ["Bi", "2a", 0.4664, 0.9982, 0.8902], ["Au", "2a", 0.144, 0.4377, 0.487], ["Au", "2a", 0.4064, 0.188, 0.3117], ["O", "2a", 0.2549, 0.2487, 0.9977], ["O", "2a", 0.2603, 0.7321, 0.9916], ["S", "2a", 0.0808, 0.4593, 0.2682], ["S", "2a", 0.3071, 0.4095, 0.6967]], "relaxed_in": "r²SCAN", "starting_structure": "a calculated one from the Open Quantum Materials Database"}, "values": {"r²SCAN_gap_without_the_coupling_eV": 1.49, "r²SCAN_gap_with_the_coupling_eV": 1.14, "valence_top_at": "near k = (0.04, 0, −0.5)", "conduction_bottom_at": "near k = (0, 0, 0.33)", "valence_spin_splitting_meV": 34, "valence_spin_splitting_coefficient_α_eV_Å": 0.51, "conduction_spin_splitting_meV": 85, "conduction_spin_splitting_coefficient_α_eV_Å": 0.56}, "ground_state": {"method": "r²SCAN", "program": "dft", "energy_above_hull_meV_per_atom": 83, "magnetic_order": "none"}, "notes_on_the_results": {"notes": ["Without the coupling, neither edge is a threefold level that lies clear of the other bands, so no split-off energy is given.", "Spins at the valence edge: the band's two branches lie 34 meV apart. The edge lies 0.046 Å⁻¹ from the zone-boundary point k = (0, 0, 0.5), where time reversal makes them meet, and 9.8 meV higher than the band there. Near that point they part by 2αk, with a linear coefficient α of 0.51 eV Å roughly along [2 0 −1], 0.28 along [0 1 0], and next to nothing at right angles to both. The edge's offset is partly in a direction with less splitting, and parts the levels only as 0.033 Å⁻¹ would at the largest α. The spins point towards the point or away from it, in a radial pattern, one way where k lies roughly along [3 0 −1] and the other way where it lies across that. Their component along any one axis makes up at most 76% of their squared length, with each direction of k weighted by its splitting squared. Rashba's pattern makes up 10% of the spins' squared length, with the same weights.", "Spins at the conduction edge: the band's two branches lie 85 meV apart. The edge lies 0.099 Å⁻¹ from the zone-boundary point k = (0, 0, 0.5), where time reversal makes them meet, and 28 meV lower than the band there. Near that point they part by 2αk, with a linear coefficient α of 0.56 eV Å across [0 1 0] and 0.21 along it. The spins keep mostly to one axis, roughly along [1 0 0]. Their component along it makes up 99% of their squared length, with each direction of k weighted by its splitting squared. But the spin–orbit field that splits the branches keeps less to one axis than the spins do, since they follow it more fully along some axes than along others. The field's share, which is the largest α² over the sum of α² along α's three principal axes, is 49%, and counts as the overall share. Rashba's pattern makes up 17% of the spins' squared length, with the same weights."]}, "run_times": {"this_property": ["r²SCAN+SOC single point with band energies (16 atoms, 36 k-points, with a search for the band edges over many further k-points): 92 s on 16 vCPUs (AMD EPYC)."]}}